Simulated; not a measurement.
{"formula": "Ni2.167Zn0.833V2O8", "space_group": "Cmce", "property": "random alloy", "of": {"alloy": "(Ni1-xZnx)3V2O8", "x": 0.278}, "method": {"name": "r²SCAN+U (U = 2.4 eV on Ni and 1 eV on V) on a special quasirandom cell of 78 atoms, at 0 K and without the entropy of mixing; the gap is HSE06's without spin–orbit coupling, from that cell's highest filled level to its lowest empty one", "program": "The DFT code, and icet 4.0 for the arrangement", "known_error": "In our tests on 44 magnetic insulators of 3d metals, HSE06 missed the measured gap, mostly an edge of absorption, by 0.7 eV on average, and was usually too wide."}, "notes": ["The gap is that of one small arrangement, whose outermost levels may lie on a few atoms, so it can differ in a larger cell.", "r²SCAN+U can choose the wrong magnetic order for an end member, or give one to a crystal that really has none.", "The distances are means over each shared site's 6 nearest atoms.", "Zn is spread evenly over 2 kinds of site, though real atoms may prefer one.", "The formation energy is relative to Ni's fitted energy, hcp Zn, V's fitted energy and O₂'s fitted energy."], "values": {"band_gap_eV": 4.04, "mixing_energy_meV_per_atom": 0.4, "interaction_parameter_eV_per_shared_site": 0.008, "formation_energy_eV_per_atom": -1.948, "net_spin_moment_μB_per_atom": null, "mean_sizes_of_spin_moments_in_atomic_spheres_μB": {"Ni": 1.68}, "density_g_per_cm3": 4.87, "volume_Å3_per_atom": 10.8, "volume_above_vegards_law_percent": 0.0, "mean_nearest_neighbour_distances_Å": {"Ni–O": 2.06, "Zn–O": 2.09}}, "structure": {"cell": {"a": 5.955, "b": 11.437, "c": 8.243}, "sites": [[{"Ni": 0.722, "Zn": 0.278}, "4a", 0, 0, 0], [{"Ni": 0.722, "Zn": 0.278}, "8e", 0.25, 0.1315, 0.25], ["V", "8f", 0, 0.1237, 0.6191], ["O", "8f", 0, -0.0004, 0.246], ["O", "8f", 0, 0.2491, 0.2292], ["O", "16g", 0.2323, 0.1187, 0.4997]], "relaxed_in": "r²SCAN+U", "starting_structure": "one between the relaxed Ni3V2O8 and Zn3V2O8, both begun in the structure of Ni3V2O8, which is a measured one from the Crystallography Open Database"}, "ground_state": {"method": "r²SCAN+U", "program": "dft", "energy_above_hull_meV_per_atom": 0}, "notes_on_the_results": {"notes": ["The cell's spins were started in the ferrimagnetic order that was found for Ni3V2O8. No other start was tried, so a lower state may exist, and a real alloy's spins may be disordered. The mixing energy is taken from each end member's own lowest state, which for Zn3V2O8 has no moments.", "The cell's net moment of 0.08 μB per atom doesn't count as a value, since it depends on how this one arrangement shares the atoms between the two directions of spin.", "The structure is the supercell's average, in Ni3V2O8's symmetry, and the atoms lie up to 0.05 Å from its sites. A learned potential took the relaxation's first steps, and DFT finished it."]}, "run_times": {"this_property": ["The learned potential PET-OMat, first guess at the structure, which DFT may not use, 2 runs (26 atoms): 10 s each on 4 vCPUs.", "r²SCAN+U single point, 11 runs (26 atoms): from 9 s (45 k-points, light settings) to 3.4 min (160 k-points, spin-polarised) on 4 vCPUs, summing to 8.0 min.", "r²SCAN+U single point, 15 runs (spin-polarised, light settings): from 10 s (26 atoms, 45 k-points) to 37 s (52 atoms, 24 k-points) on 16 vCPUs, summing to 5.0 min.", "r²SCAN+U relaxation (26 atoms, 45 k-points, spin-polarised, 6 steps): 1.9 min on 4 vCPUs (AMD EPYC 7R43).", "r²SCAN+U single point with band energies (26 atoms, 160 k-points, bands at 64 k-points, spin-polarised): 2.6 min on 4 vCPUs (Intel Xeon Platinum 8259CL).", "r²SCAN+U single point with band energies, 2 runs (26 atoms, 160 k-points, spin-polarised): 17 s (bands at 27 k-points) and 31 s (bands at 17 k-points) on 16 vCPUs.", "r²SCAN+U single point (26 atoms, 45 k-points, spin-polarised): 19 s on 4 vCPUs (AMD EPYC).", "r²SCAN+U single point, 2 runs: 36 s (26 atoms, 144 k-points) and 3.2 min (78 atoms, 48 k-points, spin-polarised) on 16 vCPUs (Intel Xeon).", "r²SCAN+U relaxation, 2 runs: 14 s (26 atoms, 45 k-points, 6 steps) and 3.9 min (78 atoms, 3×3×3 k-mesh, spin-polarised, 5 steps) on 16 vCPUs (Intel Xeon).", "r²SCAN+U single point with band energies, 5 runs: from 9 s (26 atoms, 144 k-points, bands at 20 k-points) to 9.3 min (78 atoms, 48 k-points, bands at 39 k-points, spin-polarised) on 16 vCPUs (Intel Xeon), summing to 16 min.", "The learned potential PET-OMat, relaxations of the shaken end members, with the choice of their supercell (78 atoms): 34 s on 4 vCPUs (Intel Xeon).", "icet and the learned potential PET-OMat, search for a special quasirandom structure, and its relaxation to start DFT from (78 atoms): 32 s on 4 vCPUs (Intel Xeon).", "HSE06 single point with band energies (78 atoms, 8 k-points, bands at 3 k-points, spin-polarised): 5.1 min on 32 vCPUs (Intel Xeon).", "Together these used 12 vCPU-hours.", "Its runs, timed or not, include those on its pure end members."]}}